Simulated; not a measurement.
{"formula": "CaTeS2Br", "space_group": "P2_1/m", "property": "relaxed structure and formation energy", "method": {"name": "r²SCAN+rVV10", "program": "dft", "known_error": "On layered crystals in our tests, it missed measured formation enthalpies by 0.08 eV per atom and volumes by 1.9% on average. Its competing phases and elements may have used any of our builds. Put on one zero, their energies agreed within 0.13 meV per atom in nine of ten, but about one magnetic run in fifty ended in another state."}, "notes": ["The values with spin–orbit coupling rest on a further run, with no atom moved. All the others leave it out.", "The hull is built from a list of measured and predicted phases of these elements, in the same method. Most of those were relaxed by a learned potential and then loosely by DFT, which in a few left the potential's cell as it was.", "The states at the Fermi level are averaged over about 0.1 eV.", "A label such as S1 counts that element's sites, in the structure's order.", "Our list of phases has no other structure of this formula, so none was compared."], "structure": {"cell": {"a": 7.306, "b": 4.402, "c": 10.855, "beta": 96.53}, "sites": [["Ca", "2e", 0.2486, 0.25, 0.4756], ["Te", "2e", 0.0451, 0.25, 0.8456], ["S", "2e", 0.1103, 0.25, 0.1282], ["S", "2e", 0.9549, 0.25, 0.6237], ["Br", "2e", 0.5868, 0.25, 0.3633]], "relaxed_in": "r²SCAN+rVV10", "before_relaxation": {"source": "a calculated one from the Alexandria database", "space_group": "P2_1/m", "cell": {"a": 7.565, "b": 4.439, "c": 10.979, "beta": 97.81}, "sites": [["Ca", "2e", 0.2476, 0.25, 0.477], ["Te", "2e", 0.0405, 0.25, 0.8457], ["S", "2e", 0.1106, 0.25, 0.1286], ["S", "2e", 0.9594, 0.25, 0.622], ["Br", "2e", 0.5782, 0.25, 0.3669]]}}, "values": {"formation_energy_eV_per_atom": -1.087, "energy_above_hull_meV_per_atom": 100, "cohesive_energy_eV_per_atom": 3.56, "band_gap_eV": 0.0, "states_at_fermi_level_per_eV_per_atom": 0.08, "unenhanced_sommerfeld_coefficient_mJ_per_K2_per_mol_of_atoms": 0.19, "density_g_per_cm3": 2.98, "volume_Å3_per_atom": 34.69, "magnetic_order": "none", "formation_energy_with_spin_orbit_eV_per_atom": -1.083, "band_gap_with_spin_orbit_eV": 0.0, "states_at_fermi_level_with_spin_orbit_per_eV_per_atom": 0.08, "dimensions_of_bonding": 2, "is_polar": false, "nearest_neighbours_Å": {"Te–S": 2.42, "Ca–S": 2.8, "Ca–Br": 2.88}, "neighbours": {"Ca": "3 S (2 at 2.80 and 1 at 2.82 Å) and 3 Br (1 at 2.88 and 2 at 2.98 Å) [CaS₃Br₃ octahedron, angles 79 to 106°]", "Te": "3 S (1 at 2.42 and 2 at 2.51 Å) [distorted TeS₃ trigonal pyramid]", "S1": "2 Te at 2.51 Å (123° apart)", "S2": "1 Te at 2.42 Å and 3 Ca (2 at 2.80 and 1 at 2.82 Å)", "Br": "3 Ca (1 at 2.88 and 2 at 2.98 Å)"}, "lowest_mixture_of_other_formulas": [{"formula": "CaBr2", "space_group": "R-3m", "share_of_atoms": 0.3, "formation_energy_eV_per_atom": -2.298, "structure_is_from": "Alexandria"}, {"formula": "S", "share_of_atoms": 0.3}, {"formula": "CaS", "space_group": "Fm-3m", "share_of_atoms": 0.2, "formation_energy_eV_per_atom": -2.485, "structure_is_from": "the Materials Project"}, {"formula": "Te", "share_of_atoms": 0.2}], "energy_above_that_mixture_meV_per_atom": 100}, "notes_on_the_results": {"notes": ["DFT reaches this structure both by itself and after a learned potential has taken the relaxation's first steps. No distortion of lower symmetry was looked for, except any that an order of spins or orbitals brings, so the crystal may be unstable against one.", "Through its 3 S and 3 Br, Ca shares edges with 6 Ca, and corners with 3 Te. Through its 3 S, Te shares corners with 3 Ca and 2 Te (Te–S–Te 123°).", "The strongest bonds, judged by their lengths, form layers, and the shortest contact between those is Te–S at 3.05 Å.", "The formation energy is relative to fcc Ca, trigonal Te, orthorhombic S₈ and solid Br₂.", "The CaBr₂ in the mixture lies 7 meV per atom below a measured form, which is in space group Pnnm (COD 4031227).", "No moments survive from a start with parallel spins."]}, "run_times": {"relaxation_and_ground_state": ["The learned potential PET-MAD, first guess at the structure, which DFT may not use (10 atoms): 18 s on 4 vCPUs (AMD EPYC).", "r²SCAN+rVV10 single point, 3 runs (10 atoms): from 11 s (30 k-points, spin-polarised) to 24 s (96 k-points, light settings) on 4 vCPUs (Intel Xeon), summing to 51 s.", "r²SCAN+rVV10 single point (10 atoms, 96 k-points, spin-polarised, light settings): 7 s on 16 vCPUs (Intel Xeon).", "r²SCAN+rVV10 relaxation, 7 runs (10 atoms): from 11 s (48 k-points, 7 steps) to 65 s (120 k-points, spin-polarised, 15 steps) on 16 vCPUs, summing to 3.5 min.", "r²SCAN+rVV10 single point with band energies (10 atoms, 144 k-points, bands at 189 k-points): 10 s on 16 vCPUs (Intel Xeon).", "r²SCAN+rVV10 single point with density of states (10 atoms, 72 k-points, 576-point k-mesh for the density of states): 6 s on 16 vCPUs (AMD EPYC).", "r²SCAN+rVV10+SOC single point with density of states (10 atoms, 72 k-points, 576-point k-mesh for the density of states): 55 s on 16 vCPUs (Intel Xeon).", "Together these used 82 vCPU-minutes."]}}